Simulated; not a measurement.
{"formula": "Bi4V2O11", "space_group": "P-1", "property": "point defect", "of": {"defect": "Si on V's site"}, "method": {"name": "HSE06 supercell at one k-point, with the atoms held where r²SCAN left them after a search in PBEsol, and corrected for its size", "program": "VASP 6.6.1, with our DFT code for the band gap and the permittivities, and pydefect 0.10.1 for the correction", "known_error": "Only two deep acceptors' levels were checked, which were 0.06 and 0.13 eV deeper than measured; it binds localised holes less deeply than our study in r²SCAN, by up to 2 eV in the widest gaps."}, "notes": ["Charges from +1 to −1 were calculated, in a supercell of 68 atoms whose images lie 10.1 Å apart. There, at one mean-value k-point, away from Γ, VASP relaxed nine defect structures with PBEsol, and then, with r²SCAN, the best at each charge that the defect held. A relaxation stops, often at its first step in the second functional, once it is predicted to gain under 4 meV more in the first or 8 meV in the second, and that gain is counted. One that runs out of steps may have up to 50 meV left. The size correction (after Kumagai and Oba) uses a static permittivity of 26 to 53 by axis.", "Only the nearest neighbours are listed, so longer bonds may be left out.", "In such a compound of Bi and V, HSE06's gap may be too wide as well as too narrow, and the levels' depths err with it."], "caution": "Some of these results are doubtful; see the notes after them.", "values": {"host_band_gap_eV": 3.3, "stable_charges": [0, -1], "further_charges_may_be_stable": true, "transition_levels": [{"charges": "0/-1", "above_valence_band_eV": null, "below_conduction_band_eV": null}]}, "structure": {"cell": {"a": 5.675, "b": 5.665, "c": 8.167, "alpha": 72.41, "beta": 86.84, "gamma": 85.68}, "sites": [["Bi", "2i", 0.2508, 0.4685, 0.6642], ["Bi", "2i", 0.2617, 0.085, 0.346], ["V", "2i", 0.2283, 0.7528, 0.0264], ["O", "1a", 0, 0, 0], ["O", "2i", 0.0168, 0.7629, 0.4939], ["O", "2i", 0.1142, 0.4876, 0.1516], ["O", "2i", 0.3386, 0.7291, 0.8324], ["O", "2i", 0.4376, 0.8053, 0.1438], ["O", "2i", 0.4877, 0.2574, 0.4879]], "relaxed_in": "r²SCAN", "starting_structure": "a calculated one from the Alexandria database"}, "ground_state": {"method": "r²SCAN", "program": "our DFT code", "energy_above_hull_meV_per_atom": 11, "magnetic_order": "none"}, "notes_on_the_results": {"notes": ["VASP then ran HSE06 on two of the defect's structures and on the perfect cell, with the atoms held. Those are the states that were stable in r²SCAN or might become so, and the hybrid hasn't tested any other charge. The valence-band top is the perfect cell's highest level, moved by r²SCAN's step from its k-point to the true top, and the gap of 3.3 eV is HSE06's by our DFT code. These values leave out spin–orbit coupling, which narrows the ground state's gap by 0.08 eV.", "As the Fermi level rises through the gap, the defect's charge goes from 0 to −1. (0/−1) isn't settled: at a charge of 0, the study in r²SCAN, with self-interaction taken out, traps its hole, and the hybrid binds it less than that study does, and by under 0.6 eV if at all, on a structure from that study. It isn't known whether the defect can turn positive.", "Counting from the valence-band top, the study from r²SCAN's energies, in the same gap, has (0/−1) at 0.75 eV. That study's energy at a charge of 0 isn't plain r²SCAN's, whose self-interaction tends to spread a carrier. The trapped hole's energy is taken from its orbital, as calculated in the same structure without that carrier.", "At a charge of −1, it has 4 O at 1.63 to 1.69 Å, where V had 4 O at 1.66 to 1.81 Å.", "With self-interaction taken out, the study in r²SCAN traps a hole 0.75 eV from the valence-band top, at a charge of 0. Methods can differ by half an eV or more on such a carrier, even on one structure.", "These further numbers aren't settled. A state at a charge of 0 isn't counted, since a carrier is bound less than in r²SCAN with its self-interaction taken out. If it is counted, then by HSE06's own states, at 0 and −1, (0/−1) lies 0.43 eV above the valence-band top.", "No starting structure put a second hole into the first one's distortion, so a state with two may lie lower than any here, which would deepen its level or add one.", "The remaining notes are on the crystal's structure and ground state.", "Such an estimate is often off by about 10 meV per atom. The estimate rests on a structure that a learned potential relaxed, and DFT didn't.", "Another structure of this formula, one from the Materials Project in space group P2_1/c, lies 5 meV per atom below the crystal.", "Without spin–orbit coupling, a wide gap in r²SCAN of an oxide of Bi is typically within about 10% of the measured edge of absorption."]}, "run_times": {"this_property": ["Our DFT code, r²SCAN single point (17 atoms, 48 k-points): 12 s on 4 vCPUs (AMD EPYC).", "Our DFT code, HSE06 single point with band energies (17 atoms, 48 k-points, bands at 2 k-points): 2.3 min on 16 vCPUs (AMD EPYC).", "Our DFT code, r²SCAN single point with band energies (17 atoms, 80 k-points, bands at 4 k-points): 10 s on 16 vCPUs (AMD EPYC).", "Our DFT code, r²SCAN DFPT Γ-point phonons, permittivity and Born charges with their ground state (17 atoms, 72 k-points, further k-points of its own for the field's response): 67 s on 16 vCPUs (AMD EPYC).", "Our DFT code, r²SCAN DFPT Γ-point phonons with their ground state (17 atoms, 280 k-points): 4.5 min on 16 vCPUs (AMD EPYC).", "pydefect, finite-size charge corrections, 17 runs: 2 to 4 s each on 4 vCPUs (AMD EPYC), summing to 42 s.", "Its runs, timed or not, include those on the perfect crystal, and the semilocal search for the defect's structures."]}}